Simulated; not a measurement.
{"formula": "Sr3SiCl2", "space_group": "Immm", "property": "orbital make-up of the electronic states", "method": {"name": "r²SCAN+rVV10, with Löwdin's projections of the states", "program": "our DFT code", "known_error": "In our tests on 61 crystals, our DFT code and VASP agreed within 0.05 eV on a centre and 1 point on a share nine times in ten, but another choice of orbitals often changes a share by 10 to 60% of itself, and typically moves a centre by 0.1 eV, or by 0.3 for an early metal's d and 0.7 for a metal's p."}, "notes": ["Our DFT code projects the states on free atoms' orbitals, made orthogonal by Löwdin's method, and our own script averages over energy, so counts and shares are approximate.", "A shell's centre is the mean energy of the middle 80% of its filled states, over all its element's atoms, and its marks are the means around their 10% and 90% points. Its count includes its share of the bonds, so a formally empty shell has one too.", "Energies are from the valence-band top, and states are counted down to −17 eV. A shell may have gaps between its marks, so its centre is a mean and needn't be a level. Weight in a distant band can pull a mark far out, and the centre too.", "The shares of the highest filled and the lowest empty state are means over any states that are degenerate with them. Those within 0.3 eV can differ, since a flatter band nearby can outweigh that state.", "The rest of the states lies in shells that aren't named, such as most elements' outer s, or in no orbital, as between the atoms. Most metals' empty p shells aren't projected on, so their neighbours' counts and shares take in part of that weight.", "The empty d shell of Sr is projected on for the shares, and not for the counts.", "The d shell of Sr is wide enough to take in part of the neighbours' states, so its weight in the filled states can be too high."], "caution": "The crystal's structure or ground state is in some doubt; see the notes after the results.", "structure": {"cell": {"a": 4.531, "b": 6.138, "c": 13.209}, "sites": [["Sr", "2a", 0, 0, 0], ["Sr", "4i", 0, 0, 0.3466], ["Si", "2d", 0.5, 0, 0.5], ["Cl", "4j", 0.5, 0, 0.1732]], "relaxed_in": "r²SCAN+rVV10", "starting_structure": "a calculated one, made by putting other elements into a structure from the Materials Project or the Crystallography Open Database and relaxing it with the learned potential PET-OMat"}, "values": {"filled_shells": {"Si 3p": {"electrons_per_atom": 4.5, "centre_eV": -1.07, "lower_mark_eV": -1.6, "upper_mark_eV": -0.5}, "Cl 3p": {"electrons_per_atom": 5.8, "centre_eV": -6.51, "lower_mark_eV": -6.9, "upper_mark_eV": -6.2}}, "shares_within_0.3_eV_of_the_valence_band_top_percent": {"Si 3p": 59, "Sr 4d": 36, "Cl 3p": 1, "the rest": 4}, "shares_within_0.3_eV_of_the_conduction_band_bottom_percent": {"Sr 4d": 92, "Si 3p": 3, "Cl 3p": 1, "the rest": 4}, "shares_of_the_highest_filled_state_percent": {"Si 3p": 65, "Sr 4d": 32, "Cl 3p": 1, "the rest": 2}, "shares_of_the_lowest_empty_state_percent": {"Sr 4d": 97, "the rest": 3}}, "ground_state": {"method": "r²SCAN+rVV10", "program": "our DFT code", "energy_above_hull_meV_per_atom": 32, "magnetic_order": "none"}, "notes_on_the_results": {"notes": ["The remaining notes are on the crystal's structure and ground state.", "In r²SCAN+rVV10, a gap as narrow as this crystal's is often half the real one, or less."]}, "run_times": {"this_property": ["Our DFT code, r²SCAN+rVV10 single point with density of states, 2 runs (6 atoms, 8×8×8 k-mesh, 13×13×13 k-mesh for the density of states): 26 to 27 s each on 16 vCPUs (Intel Xeon).", "Of these, the runs added for the analysis of the shells (methods run: r²SCAN+rVV10) used 7.2 vCPU-minutes.", "Of these, the runs added for the analysis of the band edges (methods run: r²SCAN+rVV10) used 6.9 vCPU-minutes.", "A calculation may also rest on runs that weren't added for it."]}}